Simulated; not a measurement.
{"formula": "CeIr2", "space_group": "Fd-3m", "property": "an error bar on a formation energy", "method": {"name": "BEEF-vdW's ensemble, starting from the crystal as relaxed in r²SCAN", "program": "VASP 6.6.1", "settings": {"compare": "elements"}, "run_in": "BEEF-vdW", "as_run": ["Energies in BEEF-vdW, by VASP. Each spread is one standard deviation over its ensemble of functionals, with the structures and densities held.", "The crystal was relaxed again in BEEF-vdW, from its ground state's magnetic order, and its volume grew by 3.4%."], "by_quantity": ["formation energy: BEEF-vdW, with its ensemble's spread"], "in_general": "The crystal, its elements and competing phases are relaxed in BEEF-vdW, which has an ensemble of variants (Wellendorff et al., 2012). All variants are GGAs with the same dispersion, so their spread misses shared errors. Of our 124 nonmagnetic compounds, 65% had a measured enthalpy within one spread. BEEF-vdW's formation enthalpies averaged 0.18 eV per atom too shallow for insulators, 0.12 for carbides, nitrides and borides, and about right for intermetallics. VASP gives the energies, their parts, forces and stresses, and ASE makes the ensemble's members from the parts. Our own scripts step the structures to their minima, take differences between phases, and work out the members' spread and shares."}, "notes": ["Energies in BEEF-vdW, by VASP. Each spread is one standard deviation over its ensemble of functionals, with the structures and densities held.", "It wasn't set against any competing phase.", "All the ensemble's functionals are GGAs, so its spread leaves out what a U or exact exchange would do to d or f electrons with moments. Our 124 test compounds had no moments."], "structure": {"origin_choice": 2, "cell": {"a": 7.584}, "sites": [["Ce", "8a", 0.125, 0.125, 0.125], ["Ir", "16d", 0.5, 0.5, 0.5]], "relaxed_in": "r²SCAN", "starting_structure": "a calculated one from the Materials Project"}, "values": {"formation_energy_in_BEEF-vdW_in_eV_per_atom": -0.786, "spread_of_the_formation_energy_over_BEEF-vdW's_ensemble_in_eV_per_atom": 0.091}, "notes_on_the_results": {"notes": ["The crystal was relaxed again in BEEF-vdW, from its ground state's magnetic order, and its volume grew by 3.4%.", "Formation energy: −0.786 eV per atom, with a spread of 0.091, from fcc Ce (space group Fm-3m) and fcc Ir (space group Fm-3m)."], "on_the_method": {"uncertainty_of_the_calculation": {"formation energy": "0.09 eV per atom"}}}, "run_times": {"this_calculation": ["VASP, BEEF-vdW single point, 2 runs (6 atoms, spin-polarised): 3.0 min (4×4×4 k-mesh, light settings) and 7.7 min (432 k-points) on 16 vCPUs (AMD EPYC).", "The learned potential PET-OMat, finite-difference Hessian to precondition DFT's relaxation (6 atoms): 14 s on 4 vCPUs (AMD EPYC).", "VASP, BEEF-vdW relaxation (6 atoms, 6×6×6 k-mesh, spin-polarised, 4 steps): 8.3 min on 16 vCPUs (AMD EPYC).", "VASP, BEEF-vdW single point with its error ensemble, 3 runs: from 17 s (1 atom, 16×16×16 k-mesh) to 19 min (6 atoms, 432 k-points, spin-polarised) on 16 vCPUs (AMD EPYC), summing to 20 min.", "Together these used 10 vCPU-hours."]}}